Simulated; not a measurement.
{"series": "desorption of a radical, as the crystal changes (reaction: C₂H₅* → C₂H₅(g); face: (001)-β2(2×4); cover of the other sites: none; site: a threefold atom at the trench's edge and the dimer atom that it bears; other atom's group: nothing)", "what_changes": "the crystal", "about": "These values are gathered from the members' own records, and the series may have further members that aren't given here. A pair of members is compared in the methods that have both. The methods disagree on it if two put it in opposite orders, each by more than any stated margin, and it's otherwise too close to tell if one is within that margin. Signs are counted likewise. A percentage is null where the mean size is within the margin. Agreement between methods doesn't show that they're right.", "quantities": [{"quantity": "the desorption energy, in eV", "methods_and_checks": ["Plane-wave PAW DFT on slabs in the DFT code, with no zero-point terms. A learned potential proposed the structures, r²SCAN+rVV10 converged them, and any other method is a single point on those. Too few measurements were found to check this sort of step. Against the measured barrier to methyl's desorption from GaAs(001), whose face and coverage needn't be ours, r²SCAN+rVV10 was 0.37 eV too low (19% of its size). On the same structures the error was 0.26 eV (13%) in HSE06-D3(BJ), 0.36 eV (18%) in rev-vdW-DF2, 0.74 eV (38%) in RPBE. RPBE has no dispersion term, so can put a state that dispersion binds, as it does a large adsorbed molecule, far too high. The methods' agreement is therefore also counted without it."], "members": [{"member": "GaAs, at a surface Ga atom at the trench's edge", "r²SCAN+rVV10": 1.44, "HSE06-D3(BJ)": 1.56, "rev-vdW-DF2": 1.44, "RPBE": 0.91}, {"member": "InAs, at a surface In atom at the trench's edge", "r²SCAN+rVV10": 1.09, "HSE06-D3(BJ)": 1.23, "rev-vdW-DF2": 1.12, "RPBE": 0.66}], "agreement": {"margin": 0.03, "all methods but RPBE": {"on_each_member's_sign": {"agree": 2, "disagree": 0}, "on_each_pair's_order": {"agree": 1, "disagree": 0}}, "all methods": {"on_each_member's_sign": {"agree": 2, "disagree": 0}, "on_each_pair's_order": {"agree": 1, "disagree": 0}}, "HSE06-D3(BJ) against r²SCAN+rVV10": {"on_each_member's_sign": {"agree": 2, "disagree": 0}, "on_each_pair's_order": {"agree": 1, "disagree": 0}, "mean_difference": 0.13, "mean_absolute_difference_as_percent_of_the_mean_size": 10.3, "mean_absolute_difference_in_changes_between_members_as_percent_of_their_mean_size": 5.7}, "rev-vdW-DF2 against r²SCAN+rVV10": {"on_each_member's_sign": {"agree": 2, "disagree": 0}, "on_each_pair's_order": {"agree": 1, "disagree": 0}, "mean_difference": 0.015, "mean_absolute_difference_as_percent_of_the_mean_size": 1.2, "mean_absolute_difference_in_changes_between_members_as_percent_of_their_mean_size": 8.6}, "RPBE against r²SCAN+rVV10": {"on_each_member's_sign": {"agree": 2, "disagree": 0}, "on_each_pair's_order": {"agree": 1, "disagree": 0}, "mean_difference": -0.48, "mean_absolute_difference_as_percent_of_the_mean_size": 37.9, "mean_absolute_difference_in_changes_between_members_as_percent_of_their_mean_size": 28.6}}}]}